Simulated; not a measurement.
{"material": "amorphous Er₀.₉Si₀.₁O₁.₁₃N₀.₂₈ on GaN", "family": "amorphous insulators on GaN and silicon carbide", "design": {"channel": "GaN", "host": "Er", "guest": "Si", "share": 0.1, "nitrogen": 0.2}, "what": "one periodic stack of amorphous Er₀.₉Si₀.₁O₁.₁₃N₀.₂₈ and GaN(0001), with two interfaces", "formula": "Er40Ga120H18N134O56Si4", "method": "Quenched from the melt with the learned potential PET-MAD, and partly relaxed in r²SCAN (our DFT code) with the channel's inner planes held. The barriers use this stack's line-up, HSE06 edges for the channel, and dielectric-dependent PBE0 edges for the vibrating glass. The channel is two mirrored halves, whose backs are capped with hydrogen and face each other across a gap.", "check_against_measurements": {"summary": "Barriers for holes were compared with 18 photoemission values from three groups, mostly of simple oxides on GaN. A change of insulator within one group's values was 0.63 eV off, against 1.03 eV for predicting no change, but among the metal oxides alone it was hardly better than predicting no change. Barriers for electrons failed the same check (1.6 eV off, no better than no change), and oxynitrides, the interface's own dipole and the other properties are unchecked.", "properties": {"barrier for holes": {"bar": "missed, with an error in a change of 0.63 eV, where 0.5 was allowed and predicting no change gives 1.03", "least_change_taken_as_resolved": "0.65 eV"}}, "failed": {"barrier for electrons": "an error in a change of 1.63 eV, against a bar of 0.50 and 1.60 for predicting no change"}}, "known_limit": "Against 12 measured cases on GaN and SiC, ten of this method's conduction edges were within about 0.8 eV, as often high as low. MgO's was about 3 eV too low, and that of an oxide of Al and Ti 1.5 eV too high. So a change in the barrier for electrons between insulators was no better than predicting none. Where our DFT code holds a lanthanide's 4f shell in the core, it uses pslibrary's PAW files with an added f projector. That projector was set by agreement with VASP, so a repeat in VASP isn't wholly independent.", "caveats": ["The learned potential treated Er as Y. DFT has Er with its 4f shell in the core, so the edges leave out any 4f levels.", "By our own rule, a cell is partly crystallised if its cations' strongest Bragg peak is over half a perfect crystal's. Glassy ones have 0.15 to 0.4 of it, and some lie between.", "The hybrid's gaps of these glasses can miss those of real films by about 2 eV either way. Silica's is 9.9 eV against a measured 8.9 (Afanas'ev and Stesmans, 2000), and MgO's barriers on GaN are 2.3 eV for holes and 0.1 for electrons, against a measured 1.2 and 2.8 (Supardan and colleagues, 2019)."], "quench_ps": 13.8, "partly_crystallised": false, "strongest_bragg_peak_of_the_cations": 0.284, "barriers_ev": {"electrons": 2.03, "holes": -0.998}, "r2scan_gap_at_one_k_point_ev": 0.119, "largest_force_left_ev_angstrom": 0.575, "structure_from_learned_potential": {"lattice_angstrom": [[9.567, 5.524, 0.0], [-9.567, 5.524, 0.0], [0.0, 0.0, 47.372]], "sites_fractional": [["Ga", 0.0012, 0.5016, 0.5848], ["Ga", 0.1554, 0.8294, 0.5946], ["Ga", 0.9975, 0.9952, 0.5889], ["Ga", 0.1604, 0.3252, 0.5924], ["Ga", 0.3354, 0.6675, 0.5934], ["Ga", 0.3329, 0.165, 0.5821], ["Ga", 0.4962, 0.5012, 0.5907], ["Ga", 0.6721, 0.8386, 0.5968], ["Ga", 0.4963, 0.998, 0.5938], ["Ga", 0.6616, 0.3328, 0.5945], ["Ga", 0.8235, 0.6609, 0.5906], ["Ga", 0.8277, 0.1714, 0.5917], ["N", 0.1687, 0.669, 0.5787], ["N", 0.3282, 0.9942, 0.5786], ["N", 0.1655, 0.165, 0.5766], ["N", 0.3266, 0.4959, 0.5792], ["N", 0.5034, 0.835, 0.5804], ["N", 0.5004, 0.3349, 0.5779], ["N", 0.6615, 0.6697, 0.5787], ["N", 0.8319, 0.0049, 0.579], ["N", 0.6586, 0.1677, 0.5793], ["N", 0.8289, 0.4946, 0.579], ["N", 0.9911, 0.8245, 0.5772], ["N", 0.999, 0.3331, 0.5781], ["Ga", 0.1692, 0.6689, 0.5369], ["Ga", 0.333, 0.9962, 0.5367], ["Ga", 0.1647, 0.1667, 0.5354], ["Ga", 0.3322, 0.4998, 0.5377], ["Ga", 0.5018, 0.8337, 0.5386], ["Ga", 0.5028, 0.3359, 0.5361], ["Ga", 0.6662, 0.6689, 0.5375], ["Ga", 0.8314, 0.9995, 0.5377], ["Ga", 0.665, 0.1666, 0.5378], ["Ga", 0.8313, 0.4992, 0.5366], ["Ga", 0.9994, 0.8318, 0.5368], ["Ga", 0.9998, 0.3315, 0.5364], ["N", 0.0, 0.5, 0.5239], ["N", 0.1667, 0.8333, 0.5239], ["N", 0.0, 0.0, 0.5239], ["N", 0.1667, 0.3333, 0.5239], ["N", 0.3333, 0.6667, 0.5239], ["N", 0.3333, 0.1667, 0.5239], ["N", 0.5, 0.5, 0.5239], ["N", 0.6667, 0.8333, 0.5239], ["N", 0.5, 0.0, 0.5239], ["N", 0.6667, 0.3333, 0.5239], ["N", 0.8333, 0.6667, 0.5239], ["N", 0.8333, 0.1667, 0.5239], ["Ga", 0.0, 0.5, 0.4826], ["Ga", 0.1667, 0.8333, 0.4826], ["Ga", 0.0, 0.0, 0.4826], ["Ga", 0.1667, 0.3333, 0.4826], ["Ga", 0.3333, 0.6667, 0.4826], ["Ga", 0.3333, 0.1667, 0.4826], ["Ga", 0.5, 0.5, 0.4826], ["Ga", 0.6667, 0.8333, 0.4826], ["Ga", 0.5, 0.0, 0.4826], ["Ga", 0.6667, 0.3333, 0.4826], ["Ga", 0.8333, 0.6667, 0.4826], ["Ga", 0.8333, 0.1667, 0.4826], ["N", 0.1667, 0.6667, 0.4691], ["N", 0.3333, 1.0, 0.4691], ["N", 0.1667, 0.1667, 0.4691], ["N", 0.3333, 0.5, 0.4691], ["N", 0.5, 0.8333, 0.4691], ["N", 0.5, 0.3333, 0.4691], ["N", 0.6667, 0.6667, 0.4691], ["N", 0.8333, 1.0, 0.4691], ["N", 0.6667, 0.1667, 0.4691], ["N", 0.8333, 0.5, 0.4691], ["N", 0.0, 0.8333, 0.4691], ["N", 1.0, 0.3333, 0.4691], ["Ga", 0.1667, 0.6667, 0.4278], ["Ga", 0.3333, 1.0, 0.4278], ["Ga", 0.1667, 0.1667, 0.4278], ["Ga", 0.3333, 0.5, 0.4278], ["Ga", 0.5, 0.8333, 0.4278], ["Ga", 0.5, 0.3333, 0.4278], ["Ga", 0.6667, 0.6667, 0.4278], ["Ga", 0.8333, 1.0, 0.4278], ["Ga", 0.6667, 0.1667, 0.4278], ["Ga", 0.8333, 0.5, 0.4278], ["Ga", 0.0, 0.8333, 0.4278], ["Ga", 1.0, 0.3333, 0.4278], ["N", 0.0, 0.5, 0.4143], ["N", 0.1667, 0.8333, 0.4143], ["N", 0.0, 0.0, 0.4143], ["N", 0.1667, 0.3333, 0.4143], ["N", 0.3333, 0.6667, 0.4143], ["N", 0.3333, 0.1667, 0.4143], ["N", 0.5, 0.5, 0.4143], ["N", 0.6667, 0.8333, 0.4143], ["N", 0.5, 0.0, 0.4143], ["N", 0.6667, 0.3333, 0.4143], ["N", 0.8333, 0.6667, 0.4143], ["N", 0.8333, 0.1667, 0.4143], ["Ga", 0.0, 0.5, 0.373], ["Ga", 0.1667, 0.8333, 0.373], ["Ga", 0.0, 0.0, 0.373], ["Ga", 0.1667, 0.3333, 0.373], ["Ga", 0.3333, 0.6667, 0.373], ["Ga", 0.3333, 0.1667, 0.373], ["Ga", 0.5, 0.5, 0.373], ["Ga", 0.6667, 0.8333, 0.373], ["Ga", 0.5, 0.0, 0.373], ["Ga", 0.6667, 0.3333, 0.373], ["Ga", 0.8333, 0.6667, 0.373], ["Ga", 0.8333, 0.1667, 0.373], ["N", 0.1667, 0.6667, 0.3595], ["N", 0.3333, 1.0, 0.3595], ["N", 0.1667, 0.1667, 0.3595], ["N", 0.3333, 0.5, 0.3595], ["N", 0.5, 0.8333, 0.3595], ["N", 0.5, 0.3333, 0.3595], ["N", 0.6667, 0.6667, 0.3595], ["N", 0.8333, 1.0, 0.3595], ["N", 0.6667, 0.1667, 0.3595], ["N", 0.8333, 0.5, 0.3595], ["N", 0.0, 0.8333, 0.3595], ["N", 1.0, 0.3333, 0.3595], ["H", 0.3333, 1.0, 0.3379], ["H", 0.1667, 0.1667, 0.3379], ["H", 0.3333, 0.5, 0.3379], ["H", 0.5, 0.8333, 0.3379], ["H", 0.6667, 0.6667, 0.3379], ["H", 0.6667, 0.1667, 0.3379], ["H", 0.8333, 0.5, 0.3379], ["H", 0.0, 0.8333, 0.3379], ["H", 1.0, 0.3333, 0.3379], ["Ga", 0.0076, 0.5057, 0.0083], ["Ga", 0.1753, 0.8404, 0.9996], ["Ga", 0.0053, 0.0064, 0.9993], ["Ga", 0.1747, 0.342, 0.9992], ["Ga", 0.3401, 0.6725, 0.9998], ["Ga", 0.3423, 0.1726, 0.9951], ["Ga", 0.5032, 0.5058, 0.0042], ["Ga", 0.6721, 0.8353, 0.9984], ["Ga", 0.5077, 0.0069, 0.9973], ["Ga", 0.6695, 0.3367, 0.0077], ["Ga", 0.8389, 0.6685, 0.9938], ["Ga", 0.8449, 0.1749, 0.0011], ["N", 0.1727, 0.6735, 0.0142], ["N", 0.3425, 0.007, 0.0122], ["N", 0.1746, 0.1732, 0.0124], ["N", 0.3356, 0.5057, 0.0157], ["N", 0.508, 0.8417, 0.0126], ["N", 0.5034, 0.3364, 0.0143], ["N", 0.6777, 0.6721, 0.0129], ["N", 0.8373, 0.004, 0.0132], ["N", 0.6728, 0.1703, 0.0131], ["N", 0.8383, 0.5048, 0.0131], ["N", 0.0033, 0.8349, 0.0116], ["N", 0.008, 0.3393, 0.015], ["Ga", 0.1704, 0.6703, 0.0559], ["Ga", 0.3352, 0.0019, 0.0538], ["Ga", 0.1681, 0.1673, 0.0538], ["Ga", 0.3324, 0.5004, 0.0557], ["Ga", 0.5017, 0.8346, 0.054], ["Ga", 0.4971, 0.3324, 0.0558], ["Ga", 0.6695, 0.6689, 0.0543], ["Ga", 0.8339, 0.9992, 0.0545], ["Ga", 0.6664, 0.1642, 0.0554], ["Ga", 0.8338, 0.503, 0.0562], ["Ga", 0.0001, 0.8334, 0.0535], ["Ga", 0.0016, 0.3321, 0.0562], ["N", 0.0, 0.5, 0.0683], ["N", 0.1667, 0.8333, 0.0683], ["N", 0.0, 0.0, 0.0683], ["N", 0.1667, 0.3333, 0.0683], ["N", 0.3333, 0.6667, 0.0683], ["N", 0.3333, 0.1667, 0.0683], ["N", 0.5, 0.5, 0.0683], ["N", 0.6667, 0.8333, 0.0683], ["N", 0.5, 0.0, 0.0683], ["N", 0.6667, 0.3333, 0.0683], ["N", 0.8333, 0.6667, 0.0683], ["N", 0.8333, 0.1667, 0.0683], ["Ga", 0.0, 0.5, 0.1096], ["Ga", 0.1667, 0.8333, 0.1096], ["Ga", 0.0, 0.0, 0.1096], ["Ga", 0.1667, 0.3333, 0.1096], ["Ga", 0.3333, 0.6667, 0.1096], ["Ga", 0.3333, 0.1667, 0.1096], ["Ga", 0.5, 0.5, 0.1096], ["Ga", 0.6667, 0.8333, 0.1096], ["Ga", 0.5, 0.0, 0.1096], ["Ga", 0.6667, 0.3333, 0.1096], ["Ga", 0.8333, 0.6667, 0.1096], ["Ga", 0.8333, 0.1667, 0.1096], ["N", 0.1667, 0.6667, 0.1232], ["N", 0.3333, 1.0, 0.1232], ["N", 0.1667, 0.1667, 0.1232], ["N", 0.3333, 0.5, 0.1232], ["N", 0.5, 0.8333, 0.1232], ["N", 0.5, 0.3333, 0.1232], ["N", 0.6667, 0.6667, 0.1232], ["N", 0.8333, 1.0, 0.1232], ["N", 0.6667, 0.1667, 0.1232], ["N", 0.8333, 0.5, 0.1232], ["N", 0.0, 0.8333, 0.1232], ["N", 1.0, 0.3333, 0.1232], ["Ga", 0.1667, 0.6667, 0.1645], ["Ga", 0.3333, 1.0, 0.1645], ["Ga", 0.1667, 0.1667, 0.1645], ["Ga", 0.3333, 0.5, 0.1645], ["Ga", 0.5, 0.8333, 0.1645], ["Ga", 0.5, 0.3333, 0.1645], ["Ga", 0.6667, 0.6667, 0.1645], ["Ga", 0.8333, 1.0, 0.1645], ["Ga", 0.6667, 0.1667, 0.1645], ["Ga", 0.8333, 0.5, 0.1645], ["Ga", 0.0, 0.8333, 0.1645], ["Ga", 1.0, 0.3333, 0.1645], ["N", 0.0, 0.5, 0.178], ["N", 0.1667, 0.8333, 0.178], ["N", 0.0, 0.0, 0.178], ["N", 0.1667, 0.3333, 0.178], ["N", 0.3333, 0.6667, 0.178], ["N", 0.3333, 0.1667, 0.178], ["N", 0.5, 0.5, 0.178], ["N", 0.6667, 0.8333, 0.178], ["N", 0.5, 0.0, 0.178], ["N", 0.6667, 0.3333, 0.178], ["N", 0.8333, 0.6667, 0.178], ["N", 0.8333, 0.1667, 0.178], ["Ga", 0.0, 0.5, 0.2193], ["Ga", 0.1667, 0.8333, 0.2193], ["Ga", 0.0, 0.0, 0.2193], ["Ga", 0.1667, 0.3333, 0.2193], ["Ga", 0.3333, 0.6667, 0.2193], ["Ga", 0.3333, 0.1667, 0.2193], ["Ga", 0.5, 0.5, 0.2193], ["Ga", 0.6667, 0.8333, 0.2193], ["Ga", 0.5, 0.0, 0.2193], ["Ga", 0.6667, 0.3333, 0.2193], ["Ga", 0.8333, 0.6667, 0.2193], ["Ga", 0.8333, 0.1667, 0.2193], ["N", 0.1667, 0.6667, 0.2328], ["N", 0.3333, 1.0, 0.2328], ["N", 0.1667, 0.1667, 0.2328], ["N", 0.3333, 0.5, 0.2328], ["N", 0.5, 0.8333, 0.2328], ["N", 0.5, 0.3333, 0.2328], ["N", 0.6667, 0.6667, 0.2328], ["N", 0.8333, 1.0, 0.2328], ["N", 0.6667, 0.1667, 0.2328], ["N", 0.8333, 0.5, 0.2328], ["N", 0.0, 0.8333, 0.2328], ["N", 1.0, 0.3333, 0.2328], ["H", 0.3333, 1.0, 0.2543], ["H", 0.1667, 0.1667, 0.2543], ["H", 0.3333, 0.5, 0.2543], ["H", 0.5, 0.8333, 0.2543], ["H", 0.6667, 0.6667, 0.2543], ["H", 0.6667, 0.1667, 0.2543], ["H", 0.8333, 0.5, 0.2543], ["H", 0.0, 0.8333, 0.2543], ["H", 1.0, 0.3333, 0.2543], ["O", 0.0164, 0.9939, 0.6265], ["O", 0.7992, 0.4579, 0.864], ["O", 0.8236, 0.2, 0.6298], ["N", 0.9454, 0.3311, 0.7295], ["O", 0.4744, 0.6468, 0.788], ["Er", 0.0783, 0.5983, 0.7163], ["O", 0.2347, 0.561, 0.8408], ["Er", 0.4279, 0.6352, 0.7457], ["O", 0.0124, 0.7466, 0.8975], ["O", 0.3976, 0.5231, 0.9194], ["O", 0.3413, 0.6635, 0.6319], ["O", 0.4289, 0.8193, 0.6937], ["O", 0.0735, 0.5236, 0.8983], ["Er", 0.8265, 0.9903, 0.7438], ["O", 0.9263, 0.8406, 0.7403], ["O", 0.0619, 0.1197, 0.8584], ["Er", 0.4059, 0.9508, 0.8606], ["Er", 0.3096, 0.8248, 0.6563], ["Er", 0.6121, 0.5239, 0.8657], ["O", 0.7411, 0.0378, 0.6811], ["O", 0.6493, 0.7582, 0.7231], ["O", 0.6288, 0.4568, 0.9111], ["N", 0.369, 0.1906, 0.9563], ["Er", 0.0189, 0.5039, 0.8488], ["O", 0.1522, 0.9838, 0.7904], ["Er", 0.0184, 0.4205, 0.7752], ["O", 0.0139, 0.0165, 0.9603], ["Er", 0.0079, 0.3558, 0.9297], ["Er", 0.663, 0.8716, 0.8713], ["O", 0.1872, 0.5114, 0.6855], ["Er", 0.6891, 0.7554, 0.8072], ["O", 0.3396, 0.1341, 0.7367], ["O", 0.9603, 0.6862, 0.6931], ["N", 0.7803, 0.983, 0.7889], ["O", 0.3195, 0.2019, 0.8187], ["N", 0.8418, 0.6508, 0.9539], ["Er", 0.6122, 0.8142, 0.6813], ["Er", 0.2983, 0.4643, 0.6549], ["O", 0.9221, 0.5611, 0.749], ["O", 0.1897, 0.8199, 0.7372], ["O", 0.3803, 0.4094, 0.8641], ["Er", 0.9056, 0.0788, 0.6507], ["N", 0.0683, 0.1315, 0.7398], ["Er", 0.3236, 0.5836, 0.8826], ["Er", 0.3591, 0.8357, 0.9362], ["N", 0.443, 0.8192, 0.8931], ["O", 0.5357, 0.0224, 0.9567], ["O", 0.7658, 0.284, 0.7853], ["O", 0.5359, 0.6756, 0.8487], ["Er", 0.0302, 0.7573, 0.7748], ["O", 0.5792, 0.2066, 0.6985], ["O", 0.4848, 0.0041, 0.6328], ["Er", 0.9458, 0.7812, 0.6554], ["Er", 0.7359, 0.4713, 0.7914], ["Er", 0.7279, 0.2691, 0.7366], ["O", 0.1103, 0.285, 0.9001], ["O", 0.836, 0.8901, 0.8405], ["Er", 0.9869, 0.89, 0.8711], ["Si", 0.6353, 0.4944, 0.6466], ["O", 0.7774, 0.6157, 0.6288], ["O", 0.3946, 0.0007, 0.8107], ["Er", 0.7306, 0.0315, 0.9387], ["N", 0.1861, 0.3744, 0.9594], ["N", 0.3432, 0.6648, 0.9605], ["N", 0.1361, 0.8233, 0.6329], ["O", 0.2859, 0.9895, 0.6821], ["O", 0.357, 0.4124, 0.739], ["O", 0.7159, 0.8641, 0.6351], ["O", 0.19, 0.8341, 0.9607], ["O", 0.7438, 0.7376, 0.8925], ["Er", 0.65, 0.1625, 0.6597], ["O", 0.2002, 0.9625, 0.8462], ["Er", 0.9599, 0.1184, 0.8171], ["Si", 0.3452, 0.5181, 0.9518], ["O", 0.7775, 0.3038, 0.9185], ["Er", 0.4143, 0.983, 0.7231], ["Er", 0.2925, 0.187, 0.8693], ["O", 0.4963, 0.4831, 0.6295], ["Er", 0.7799, 0.6348, 0.7241], ["N", 0.6072, 0.0379, 0.7472], ["Er", 0.361, 0.4822, 0.8203], ["Er", 0.186, 0.1872, 0.9382], ["Er", 0.7259, 0.221, 0.8723], ["Er", 0.2443, 0.2131, 0.7686], ["O", 0.6846, 0.8391, 0.959], ["O", 0.1416, 0.0336, 0.9041], ["N", 0.9386, 0.2706, 0.8503], ["Er", 0.2145, 0.0947, 0.6545], ["O", 0.2856, 0.2858, 0.6808], ["Si", 0.2695, 0.0355, 0.8151], ["N", 0.6301, 0.5328, 0.6804], ["O", 0.9867, 0.567, 0.8051], ["O", 0.1441, 0.2876, 0.6304], ["Er", 0.8593, 0.5353, 0.9094], ["Er", 0.6222, 0.0566, 0.7938], ["Er", 0.5435, 0.2407, 0.9273], ["O", 0.815, 0.6894, 0.7854], ["O", 0.6378, 0.3475, 0.6344], ["Er", 0.1411, 0.3378, 0.7178], ["O", 0.4804, 0.512, 0.9662], ["N", 0.4799, 0.154, 0.8826], ["Er", 0.6485, 0.6439, 0.9352], ["N", 0.8328, 0.0859, 0.8955], ["O", 0.6385, 0.4227, 0.7451], ["O", 0.2032, 0.5524, 0.7479], ["O", 0.6188, 0.0246, 0.8454], ["O", 0.1386, 0.3149, 0.7951], ["Er", 0.4702, 0.3306, 0.7112], ["Si", 0.9837, 0.1913, 0.8768], ["Er", 0.0332, 0.8499, 0.9384], ["O", 0.8711, 0.203, 0.9631], ["O", 0.5954, 0.4995, 0.8193], ["O", 0.0189, 0.9922, 0.6786], ["Er", 0.1181, 0.9724, 0.719]]}, "structure_after_r2scan": {"lattice_angstrom": [[9.567, 5.524, 0.0], [-9.567, 5.524, 0.0], [0.0, 0.0, 47.372]], "sites_fractional": [["Ga", 0.0069, 0.5163, 0.5915], ["Ga", 0.153, 0.8199, 0.5934], ["Ga", 0.9985, 0.9944, 0.5899], ["Ga", 0.162, 0.3271, 0.5935], ["Ga", 0.3349, 0.6653, 0.5943], ["Ga", 0.3312, 0.1647, 0.585], ["Ga", 0.4967, 0.4995, 0.5922], ["Ga", 0.6668, 0.8344, 0.5967], ["Ga", 0.4958, 0.9983, 0.594], ["Ga", 0.6629, 0.3337, 0.5951], ["Ga", 0.8254, 0.6617, 0.5935], ["Ga", 0.83, 0.1748, 0.5932], ["N", 0.1748, 0.6673, 0.5769], ["N", 0.3258, 0.993, 0.5793], ["N", 0.1638, 0.1648, 0.5771], ["N", 0.3292, 0.4956, 0.5796], ["N", 0.502, 0.8347, 0.5805], ["N", 0.5002, 0.3336, 0.5784], ["N", 0.6628, 0.6679, 0.5795], ["N", 0.8321, 0.0047, 0.5802], ["N", 0.6598, 0.1681, 0.5799], ["N", 0.8305, 0.4974, 0.5802], ["N", 0.9904, 0.8244, 0.5776], ["N", 0.0006, 0.3405, 0.5805], ["Ga", 0.1684, 0.6665, 0.5368], ["Ga", 0.3324, 0.9967, 0.5373], ["Ga", 0.165, 0.1668, 0.5361], ["Ga", 0.3325, 0.5, 0.5382], ["Ga", 0.5008, 0.8331, 0.5388], ["Ga", 0.5022, 0.3354, 0.5369], ["Ga", 0.6668, 0.6683, 0.5383], ["Ga", 0.8316, 0.9999, 0.5385], ["Ga", 0.6655, 0.167, 0.5383], ["Ga", 0.8331, 0.4999, 0.538], ["Ga", 0.9986, 0.8313, 0.5372], ["Ga", 0.0002, 0.3345, 0.5383], ["N", 0.0, 0.5, 0.5239], ["N", 0.1667, 0.8333, 0.5239], ["N", 0.0, 0.0, 0.5239], ["N", 0.1667, 0.3333, 0.5239], ["N", 0.3333, 0.6667, 0.5239], ["N", 0.3333, 0.1667, 0.5239], ["N", 0.5, 0.5, 0.5239], ["N", 0.6667, 0.8333, 0.5239], ["N", 0.5, 0.0, 0.5239], ["N", 0.6667, 0.3333, 0.5239], ["N", 0.8333, 0.6667, 0.5239], ["N", 0.8333, 0.1667, 0.5239], ["Ga", 0.0, 0.5, 0.4826], ["Ga", 0.1667, 0.8333, 0.4826], ["Ga", 0.0, 0.0, 0.4826], ["Ga", 0.1667, 0.3333, 0.4826], ["Ga", 0.3333, 0.6667, 0.4826], ["Ga", 0.3333, 0.1667, 0.4826], ["Ga", 0.5, 0.5, 0.4826], ["Ga", 0.6667, 0.8333, 0.4826], ["Ga", 0.5, 0.0, 0.4826], ["Ga", 0.6667, 0.3333, 0.4826], ["Ga", 0.8333, 0.6667, 0.4826], ["Ga", 0.8333, 0.1667, 0.4826], ["N", 0.1667, 0.6667, 0.4691], ["N", 0.3333, 1.0, 0.4691], ["N", 0.1667, 0.1667, 0.4691], ["N", 0.3333, 0.5, 0.4691], ["N", 0.5, 0.8333, 0.4691], ["N", 0.5, 0.3333, 0.4691], ["N", 0.6667, 0.6667, 0.4691], ["N", 0.8333, 1.0, 0.4691], ["N", 0.6667, 0.1667, 0.4691], ["N", 0.8333, 0.5, 0.4691], ["N", 0.0, 0.8333, 0.4691], ["N", 1.0, 0.3333, 0.4691], ["Ga", 0.1667, 0.6667, 0.4278], ["Ga", 0.3333, 1.0, 0.4278], ["Ga", 0.1667, 0.1667, 0.4278], ["Ga", 0.3333, 0.5, 0.4278], ["Ga", 0.5, 0.8333, 0.4278], ["Ga", 0.5, 0.3333, 0.4278], ["Ga", 0.6667, 0.6667, 0.4278], ["Ga", 0.8333, 1.0, 0.4278], ["Ga", 0.6667, 0.1667, 0.4278], ["Ga", 0.8333, 0.5, 0.4278], ["Ga", 0.0, 0.8333, 0.4278], ["Ga", 1.0, 0.3333, 0.4278], ["N", 0.0, 0.5, 0.4143], ["N", 0.1667, 0.8333, 0.4143], ["N", 0.0, 0.0, 0.4143], ["N", 0.1667, 0.3333, 0.4143], ["N", 0.3333, 0.6667, 0.4143], ["N", 0.3333, 0.1667, 0.4143], ["N", 0.5, 0.5, 0.4143], ["N", 0.6667, 0.8333, 0.4143], ["N", 0.5, 0.0, 0.4143], ["N", 0.6667, 0.3333, 0.4143], ["N", 0.8333, 0.6667, 0.4143], ["N", 0.8333, 0.1667, 0.4143], ["Ga", 0.0, 0.5, 0.373], ["Ga", 0.1667, 0.8333, 0.373], ["Ga", 0.0, 0.0, 0.373], ["Ga", 0.1667, 0.3333, 0.373], ["Ga", 0.3333, 0.6667, 0.373], ["Ga", 0.3333, 0.1667, 0.373], ["Ga", 0.5, 0.5, 0.373], ["Ga", 0.6667, 0.8333, 0.373], ["Ga", 0.5, 0.0, 0.373], ["Ga", 0.6667, 0.3333, 0.373], ["Ga", 0.8333, 0.6667, 0.373], ["Ga", 0.8333, 0.1667, 0.373], ["N", 0.1667, 0.6667, 0.3595], ["N", 0.3333, 1.0, 0.3595], ["N", 0.1667, 0.1667, 0.3595], ["N", 0.3333, 0.5, 0.3595], ["N", 0.5, 0.8333, 0.3595], ["N", 0.5, 0.3333, 0.3595], ["N", 0.6667, 0.6667, 0.3595], ["N", 0.8333, 1.0, 0.3595], ["N", 0.6667, 0.1667, 0.3595], ["N", 0.8333, 0.5, 0.3595], ["N", 0.0, 0.8333, 0.3595], ["N", 1.0, 0.3333, 0.3595], ["H", 0.3333, 1.0, 0.3379], ["H", 0.1667, 0.1667, 0.3379], ["H", 0.3333, 0.5, 0.3379], ["H", 0.5, 0.8333, 0.3379], ["H", 0.6667, 0.6667, 0.3379], ["H", 0.6667, 0.1667, 0.3379], ["H", 0.8333, 0.5, 0.3379], ["H", 0.0, 0.8333, 0.3379], ["H", 1.0, 0.3333, 0.3379], ["Ga", 0.0056, 0.5037, 0.007], ["Ga", 0.1708, 0.8375, 0.9983], ["Ga", 0.0042, 0.0038, 0.9992], ["Ga", 0.1717, 0.3392, 0.998], ["Ga", 0.3371, 0.6694, 0.9992], ["Ga", 0.3408, 0.1711, 0.9943], ["Ga", 0.4998, 0.5038, 0.0028], ["Ga", 0.6698, 0.8324, 0.9983], ["Ga", 0.5022, 0.0006, 0.9969], ["Ga", 0.6669, 0.3343, 0.0061], ["Ga", 0.8341, 0.6648, 0.9939], ["Ga", 0.8399, 0.1691, 0.0002], ["N", 0.1703, 0.6719, 0.0138], ["N", 0.3387, 0.0037, 0.0118], ["N", 0.1728, 0.1717, 0.0122], ["N", 0.3325, 0.5026, 0.0152], ["N", 0.505, 0.8377, 0.0128], ["N", 0.5018, 0.3358, 0.0139], ["N", 0.6734, 0.6687, 0.013], ["N", 0.8359, 0.0011, 0.0133], ["N", 0.6688, 0.167, 0.0125], ["N", 0.836, 0.502, 0.0132], ["N", 0.0006, 0.832, 0.0117], ["N", 0.0036, 0.3357, 0.014], ["Ga", 0.1698, 0.6701, 0.0552], ["Ga", 0.3343, 0.0013, 0.0532], ["Ga", 0.1681, 0.1675, 0.0533], ["Ga", 0.3321, 0.5001, 0.0551], ["Ga", 0.5012, 0.8342, 0.0538], ["Ga", 0.4972, 0.3326, 0.0551], ["Ga", 0.6687, 0.6681, 0.0539], ["Ga", 0.8337, 0.9988, 0.0542], ["Ga", 0.666, 0.1641, 0.0548], ["Ga", 0.8334, 0.5025, 0.0556], ["Ga", 0.9998, 0.833, 0.0532], ["Ga", 0.0013, 0.3319, 0.0554], ["N", 0.0, 0.5, 0.0683], ["N", 0.1667, 0.8333, 0.0683], ["N", 0.0, 0.0, 0.0683], ["N", 0.1667, 0.3333, 0.0683], ["N", 0.3333, 0.6667, 0.0683], ["N", 0.3333, 0.1667, 0.0683], ["N", 0.5, 0.5, 0.0683], ["N", 0.6667, 0.8333, 0.0683], ["N", 0.5, 0.0, 0.0683], ["N", 0.6667, 0.3333, 0.0683], ["N", 0.8333, 0.6667, 0.0683], ["N", 0.8333, 0.1667, 0.0683], ["Ga", 0.0, 0.5, 0.1096], ["Ga", 0.1667, 0.8333, 0.1096], ["Ga", 0.0, 0.0, 0.1096], ["Ga", 0.1667, 0.3333, 0.1096], ["Ga", 0.3333, 0.6667, 0.1096], ["Ga", 0.3333, 0.1667, 0.1096], ["Ga", 0.5, 0.5, 0.1096], ["Ga", 0.6667, 0.8333, 0.1096], ["Ga", 0.5, 0.0, 0.1096], ["Ga", 0.6667, 0.3333, 0.1096], ["Ga", 0.8333, 0.6667, 0.1096], ["Ga", 0.8333, 0.1667, 0.1096], ["N", 0.1667, 0.6667, 0.1232], ["N", 0.3333, 1.0, 0.1232], ["N", 0.1667, 0.1667, 0.1232], ["N", 0.3333, 0.5, 0.1232], ["N", 0.5, 0.8333, 0.1232], ["N", 0.5, 0.3333, 0.1232], ["N", 0.6667, 0.6667, 0.1232], ["N", 0.8333, 1.0, 0.1232], ["N", 0.6667, 0.1667, 0.1232], ["N", 0.8333, 0.5, 0.1232], ["N", 0.0, 0.8333, 0.1232], ["N", 1.0, 0.3333, 0.1232], ["Ga", 0.1667, 0.6667, 0.1645], ["Ga", 0.3333, 1.0, 0.1645], ["Ga", 0.1667, 0.1667, 0.1645], ["Ga", 0.3333, 0.5, 0.1645], ["Ga", 0.5, 0.8333, 0.1645], ["Ga", 0.5, 0.3333, 0.1645], ["Ga", 0.6667, 0.6667, 0.1645], ["Ga", 0.8333, 1.0, 0.1645], ["Ga", 0.6667, 0.1667, 0.1645], ["Ga", 0.8333, 0.5, 0.1645], ["Ga", 0.0, 0.8333, 0.1645], ["Ga", 1.0, 0.3333, 0.1645], ["N", 0.0, 0.5, 0.178], ["N", 0.1667, 0.8333, 0.178], ["N", 0.0, 0.0, 0.178], ["N", 0.1667, 0.3333, 0.178], ["N", 0.3333, 0.6667, 0.178], ["N", 0.3333, 0.1667, 0.178], ["N", 0.5, 0.5, 0.178], ["N", 0.6667, 0.8333, 0.178], ["N", 0.5, 0.0, 0.178], ["N", 0.6667, 0.3333, 0.178], ["N", 0.8333, 0.6667, 0.178], ["N", 0.8333, 0.1667, 0.178], ["Ga", 0.0, 0.5, 0.2193], ["Ga", 0.1667, 0.8333, 0.2193], ["Ga", 0.0, 0.0, 0.2193], ["Ga", 0.1667, 0.3333, 0.2193], ["Ga", 0.3333, 0.6667, 0.2193], ["Ga", 0.3333, 0.1667, 0.2193], ["Ga", 0.5, 0.5, 0.2193], ["Ga", 0.6667, 0.8333, 0.2193], ["Ga", 0.5, 0.0, 0.2193], ["Ga", 0.6667, 0.3333, 0.2193], ["Ga", 0.8333, 0.6667, 0.2193], ["Ga", 0.8333, 0.1667, 0.2193], ["N", 0.1667, 0.6667, 0.2328], ["N", 0.3333, 1.0, 0.2328], ["N", 0.1667, 0.1667, 0.2328], ["N", 0.3333, 0.5, 0.2328], ["N", 0.5, 0.8333, 0.2328], ["N", 0.5, 0.3333, 0.2328], ["N", 0.6667, 0.6667, 0.2328], ["N", 0.8333, 1.0, 0.2328], ["N", 0.6667, 0.1667, 0.2328], ["N", 0.8333, 0.5, 0.2328], ["N", 0.0, 0.8333, 0.2328], ["N", 1.0, 0.3333, 0.2328], ["H", 0.3333, 1.0, 0.2543], ["H", 0.1667, 0.1667, 0.2543], ["H", 0.3333, 0.5, 0.2543], ["H", 0.5, 0.8333, 0.2543], ["H", 0.6667, 0.6667, 0.2543], ["H", 0.6667, 0.1667, 0.2543], ["H", 0.8333, 0.5, 0.2543], ["H", 0.0, 0.8333, 0.2543], ["H", 1.0, 0.3333, 0.2543], ["O", 0.0134, 0.9812, 0.6277], ["O", 0.7916, 0.4422, 0.863], ["O", 0.8161, 0.1865, 0.6316], ["N", 0.9352, 0.3306, 0.7286], ["O", 0.4614, 0.6159, 0.791], ["Er", 0.0681, 0.5816, 0.7172], ["O", 0.2312, 0.5332, 0.8412], ["Er", 0.4127, 0.6061, 0.7492], ["O", 0.0045, 0.734, 0.8974], ["O", 0.3915, 0.5245, 0.9182], ["O", 0.342, 0.6596, 0.633], ["O", 0.4089, 0.824, 0.6914], ["O", 0.0277, 0.485, 0.8974], ["Er", 0.8082, 0.9569, 0.7455], ["O", 0.9014, 0.8136, 0.7413], ["O", 0.0496, 0.1033, 0.8578], ["Er", 0.4122, 0.9573, 0.8606], ["Er", 0.2989, 0.8224, 0.6539], ["Er", 0.5936, 0.4708, 0.8618], ["O", 0.7154, 0.0227, 0.681], ["O", 0.619, 0.7387, 0.7235], ["O", 0.627, 0.4623, 0.9088], ["N", 0.3715, 0.1946, 0.9557], ["Er", 0.0188, 0.4863, 0.8486], ["O", 0.1489, 0.9632, 0.7897], ["Er", 0.0042, 0.4006, 0.7755], ["O", 0.0213, 0.0124, 0.9606], ["Er", 0.9873, 0.325, 0.9274], ["Er", 0.6707, 0.8749, 0.8721], ["O", 0.1873, 0.5028, 0.6883], ["Er", 0.6773, 0.7348, 0.8099], ["O", 0.3117, 0.1109, 0.7335], ["O", 0.9494, 0.6702, 0.6936], ["N", 0.7592, 0.958, 0.7898], ["O", 0.2972, 0.1868, 0.8182], ["N", 0.8309, 0.6403, 0.9544], ["Er", 0.5843, 0.8051, 0.6833], ["Er", 0.2988, 0.4647, 0.6572], ["O", 0.9068, 0.5513, 0.7493], ["O", 0.1722, 0.8047, 0.7363], ["O", 0.37, 0.388, 0.8622], ["Er", 0.866, 0.0392, 0.6508], ["N", 0.0436, 0.1078, 0.7403], ["Er", 0.3599, 0.5875, 0.8779], ["Er", 0.3465, 0.8251, 0.935], ["N", 0.4489, 0.8219, 0.8925], ["O", 0.5202, 1.0, 0.957], ["O", 0.7589, 0.2698, 0.7836], ["O", 0.5568, 0.6591, 0.8541], ["Er", 0.0186, 0.7384, 0.7752], ["O", 0.5532, 0.1816, 0.6988], ["O", 0.4762, 0.0021, 0.6329], ["Er", 0.9681, 0.78, 0.6564], ["Er", 0.7299, 0.4577, 0.7896], ["Er", 0.7132, 0.2488, 0.7364], ["O", 0.1101, 0.2735, 0.8989], ["O", 0.8265, 0.8823, 0.8413], ["Er", 0.9753, 0.8781, 0.8723], ["Si", 0.6337, 0.4902, 0.6483], ["O", 0.7771, 0.6232, 0.6324], ["O", 0.397, 0.0017, 0.812], ["Er", 0.7102, 0.0144, 0.9374], ["N", 0.179, 0.3667, 0.9581], ["N", 0.3329, 0.6602, 0.9601], ["N", 0.1002, 0.7384, 0.6286], ["O", 0.2222, 0.9537, 0.6749], ["O", 0.3387, 0.3864, 0.7419], ["O", 0.6907, 0.8492, 0.6356], ["O", 0.1781, 0.8288, 0.9593], ["O", 0.7739, 0.7861, 0.8992], ["Er", 0.6394, 0.1555, 0.6604], ["O", 0.1979, 0.9534, 0.8467], ["Er", 0.9415, 0.0971, 0.8174], ["Si", 0.337, 0.515, 0.9504], ["O", 0.755, 0.2899, 0.9191], ["Er", 0.3975, 0.9693, 0.7236], ["Er", 0.2733, 0.1676, 0.8689], ["O", 0.4958, 0.4809, 0.631], ["Er", 0.7698, 0.6119, 0.7221], ["N", 0.5834, 0.0227, 0.748], ["Er", 0.3338, 0.4335, 0.8183], ["Er", 0.183, 0.1789, 0.9375], ["Er", 0.7285, 0.2164, 0.8724], ["Er", 0.2186, 0.1824, 0.7678], ["O", 0.6831, 0.835, 0.9595], ["O", 0.1318, 0.0222, 0.9042], ["N", 0.9329, 0.2576, 0.8485], ["Er", 0.1867, 0.1122, 0.6576], ["O", 0.2732, 0.2885, 0.6845], ["Si", 0.2627, 0.0239, 0.8152], ["N", 0.6144, 0.505, 0.6827], ["O", 0.9837, 0.547, 0.8046], ["O", 0.1609, 0.289, 0.6314], ["Er", 0.8544, 0.5229, 0.9076], ["Er", 0.6143, 0.0466, 0.7935], ["Er", 0.5395, 0.2479, 0.9244], ["O", 0.817, 0.6784, 0.7922], ["O", 0.6422, 0.3477, 0.6349], ["Er", 0.128, 0.3238, 0.7193], ["O", 0.4771, 0.517, 0.9651], ["N", 0.4769, 0.1628, 0.8806], ["Er", 0.6475, 0.6437, 0.9337], ["N", 0.834, 0.0991, 0.8967], ["O", 0.6289, 0.4052, 0.7447], ["O", 0.1919, 0.5355, 0.7494], ["O", 0.6199, 0.0228, 0.8462], ["O", 0.1224, 0.2912, 0.7945], ["Er", 0.4564, 0.3156, 0.713], ["Si", 0.9818, 0.1856, 0.8758], ["Er", 0.0155, 0.8378, 0.9371], ["O", 0.8546, 0.1808, 0.962], ["O", 0.5758, 0.4623, 0.8168], ["O", 0.9917, 0.985, 0.68], ["Er", 0.0912, 0.9487, 0.719]]}, "definitions": "The barrier for holes is the channel's valence edge less the insulator's, and that for electrons is the insulator's conduction edge less the channel's. By our own rule, the glass's valence edge passes over one filled level for every 20 anions, which in oxides usually puts it 0.2 to 0.7 eV under the highest, and with nitrogen can put it further. Its conduction edge passes over up to as many empty levels that are spread over fewer than ten atoms.", "run_times": ["r²SCAN and HSE06 on the channel's crystal in our DFT code (4 atoms): 11 s on 16 vCPUs (Intel Xeon).", "melt, quench and vibrations of the glass with PET-MAD, 6 runs (101 atoms): 1,414 to 2,026 s each on 4 vCPUs (AMD EPYC).", "r²SCAN relaxation of the glass in our DFT code, 6 runs (101 atoms): 133 to 715 s each on 16 vCPUs (AMD EPYC, Intel Xeon).", "levels of the glass in our DFT code, once with HSE06 and twice with dielectric-dependent PBE0, 6 runs (101 atoms): 257 to 422 s each on 16 vCPUs (AMD EPYC, Intel Xeon).", "melt and quench of the insulator on the channel with PET-MAD, 10 runs (282 atoms): 724 to 2,826 s each on 16 vCPUs (AMD EPYC, Intel Xeon).", "r²SCAN relaxation of the stack in our DFT code, 10 runs (372 atoms): 563 to 1,812 s each on 16 vCPUs (AMD EPYC, Intel Xeon)."]}